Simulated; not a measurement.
{"material": "ZrO2 with Ga on 6.25% of the cation sites and compensating vacancies on 1.56% of the O sites, as a (111) film at -2% biaxial strain", "series": ["Fluorite oxides with 2 Ga on cation sites and 1 anion vacancy, in a cell of 32 formula units, as a (111) film at -2% strain: the host changes", "ZrO2 with 2 X on cation sites and 1 anion vacancy, in a cell of 32 formula units, as a (111) film at -2% strain: the element X changes", "ZrO2 with 2 Ga on cation sites and 1 anion vacancy, in a cell of 32 formula units, as a (111) film: the strain changes", "ZrO2 with 2n Ga on cation sites and n anion vacancies, in a cell of 32 formula units, as a (111) film at -2% strain: the number n changes"], "method": "Plane-wave PAW DFT in our DFT code, with static nuclei, in a neutral periodic cell of 32 formula units, Zr30Ga2O63. Structures were searched with the learned potential PET-MAD, which also proposed the steps, and relaxed on r²SCAN+rVV10's forces at the k-point (¼, ¼, ¼). Values in r²SCAN, PBEsol and LDA are each relaxed again in that functional, on its own lattice, and HSE06's are single points on the r²SCAN+rVV10 structures. Energies, gaps and charges are taken on four k-points that include Γ, after a search for lower electronic states, which also tries spin in the main method, and in the others if the gap is narrow. A gap is between the last filled and the first empty level there, a defect's included. The smooth cutoff is centred at 570 eV, or 510 eV in HSE06. The film is a bulk cell with no surfaces, whose plane is held at this strain from the same composition's stress-free polar phase (positive is tensile). It can stretch and shear out of that plane. The polar phase's long axis is a, its polar and spacer layers alternate along b, and its polar axis is c. Space groups are those of the pure oxides. Each phase was tested for a plateau by relaxing its atoms further, towards 0.001 eV/Å, and then its cell if they moved, and any fall of over 0.5 meV per formula unit was kept. The cations are in one fixed quasi-random arrangement. Coordinations are Hoppe's effective ones, with their weighted bond lengths. PET-MAD tried each compensating vacancy or guest anion on each site in turn, separately in each stress-free phase. The search for the tetragonal phase leans against forms in which Hf and Zr lose their eighth bond, and of two searches for a sevenfold phase, one that keeps it whole is preferred to one that half collapses. Each rival phase is clamped to the same plane, in the lowest of the orientations that fit it best. The polar phase has the film's named orientation, and is listed again in its own lowest one, which is the fair match for its rivals. Lattices are in the first one's axes. The orientations that are tried follow the pure phase's shape and symmetry, so with dopants or vacancies an untried one can lie lower. The other methods keep the main one's orientations, which needn't be their lowest, as the functionals differ in how far they favour a denser one. A phase that wasn't found may last in an orientation that fits less well. Two cells' levels are lined up by the mean electrostatic potential at their O atoms. There is no vibrational, surface or interface energy.", "known_errors": ["The checks against measurements give mean differences, for r²SCAN+rVV10 unless another method is named. Our marks were set beforehand. A value's is in brackets, and changes between compositions or stresses have to be within 50% of their size, with 80% going the right way.", "The polar phase's lattice constants, against measured ones of HfO2 with Ce, Y or Zr and of ZrO2: 0.6% off on 16 values (mark 1%). This met our marks.", "The HSE06 gap, against a film of Hf0.5Zr0.5O2: 6% too high on 1 value (mark 10%). This met our marks.", "The tetragonal phase's energy over the monoclinic's at 0 K, against the heats of that change in hot HfO2 and ZrO2: 28% too high on 2 values (mark 30%); the change is 98% off. This missed our marks.", "Whether the dopants with which one lab found a high remanent polarisation (Y, La, Sr, Ba, Nd, Sm and Er) favour polar over monoclinic HfO2, at 6.25%, more than those with a low one (Al, Ga, In, Mg, Co and Ni): 42 of 42 pairs go the right way. This met our marks. The order within either group wasn't tested.", "Which way HfO2's phases move with more Y, Sr, Ba, Mg or Ce, against experiment: 5 of 6 go the right way. This met our marks. The wrong one is Mg's.", "Other dopants weren't checked, nor the effects of vacancies or strain.", "VASP's r²SCAN+rVV10 differs by 6% on 23 energies (of 36 meV per formula unit on average).", "In undoped crystals, on 33 energies (of 47 meV per formula unit on average), the differences from the RPA are 6% for r²SCAN+rVV10, 33% for r²SCAN, 13% for PBEsol, 35% for LDA and 50% for HSE06.", "A doped cell's stress-free phases are searched twice, the second time harder. So a lower form may remain.", "Another quasi-random arrangement of the dopants changed 84 energies between phases by 24% on average, and 28 meV per formula unit at most."], "energy_over_the_antipolar_phase_meV_per_formula_unit": {"tetragonal (P4₂/nmc)": {"r²SCAN+rVV10": -31.4, "r²SCAN": -32.3, "PBEsol": -30.0, "LDA": -44.0, "HSE06": -34.4, "methods_agree_on_the_sign": "yes"}}, "lowest_of_these": {"r²SCAN+rVV10": "tetragonal", "r²SCAN": "tetragonal", "PBEsol": "tetragonal", "LDA": "tetragonal", "HSE06": "tetragonal"}, "phases": {"polar orthorhombic (Pca2₁)": {"search": "PET-MAD relaxed 1 start, of which 0 kept this phase, and r²SCAN+rVV10 refined 1.", "not_found": "In r²SCAN+rVV10 it relaxed to a structure nearer to the tetragonal phase. It ended 0.17 Å rms from the pure tetragonal phase, with 0 atoms over 0.7 Å from its sites, and 8% of the way to the polar phase. That end lies at -31.4 meV per formula unit from the antipolar phase."}, "monoclinic (P2₁/c)": {"search": "PET-MAD relaxed 18 starts, of which 10 kept this phase, and r²SCAN+rVV10 refined 1.", "not_found": "In r²SCAN+rVV10 it relaxed to a structure nearer to the tetragonal phase. It ended 0.28 Å rms from the pure tetragonal phase, with 0 atoms over 0.7 Å from its sites, and 25% of the way to the monoclinic phase. That end lies at -16.9 meV per formula unit from the antipolar phase."}, "antipolar orthorhombic (Pbca)": {"search": "PET-MAD relaxed 21 starts, of which 21 kept this phase, and r²SCAN+rVV10 refined 4.", "r²SCAN+rVV10": {"a_b_c_A": [5.208, 5.052, 4.983], "angles_deg": [88.8, 89.3, 88.3], "volume_per_cation_site_A3": 32.76, "by_element": {"Ga": {"coordination": 5.6, "bond_A": 2.015, "bader_charge_e": 2.01}, "Zr": {"coordination": 6.7, "bond_A": 2.132, "bader_charge_e": 2.68}, "O": {"coordination": 3.4, "bond_A": 2.122, "bader_charge_e": -1.34}}, "mean_stress_in_the_plane_GPa": -7.3}, "r²SCAN": {"a_b_c_A": [5.222, 5.072, 4.997], "angles_deg": [88.6, 89.4, 88.3]}, "PBEsol": {"a_b_c_A": [5.197, 5.045, 4.974], "angles_deg": [88.7, 89.3, 88.2]}, "LDA": {"a_b_c_A": [5.155, 5.003, 4.938], "angles_deg": [88.8, 89.2, 88.2]}, "gap_eV": {"r²SCAN+rVV10": 3.82, "r²SCAN": 3.84, "PBEsol": 3.39, "LDA": 3.39, "HSE06": 4.97}, "lowest_sites_found": [{"what": "anion vacancy", "bonded_sites": ["Ga", "Zr", "Zr"], "nearest_dopant_A": 2.1}]}, "tetragonal (P4₂/nmc)": {"search": "PET-MAD relaxed 19 starts, of which 17 kept this phase, and r²SCAN+rVV10 refined 3.", "r²SCAN+rVV10": {"a_b_c_A": [5.209, 5.057, 5.066], "angles_deg": [87.8, 88.4, 88.2], "volume_per_cation_site_A3": 33.31, "by_element": {"Ga": {"coordination": 4.0, "bond_A": 1.88, "bader_charge_e": 2.0}, "Zr": {"coordination": 6.5, "bond_A": 2.143, "bader_charge_e": 2.69}, "O": {"coordination": 3.2, "bond_A": 2.126, "bader_charge_e": -1.34}}, "mean_stress_in_the_plane_GPa": -1.8, "rms_shift_from_the_pure_phase_A": 0.17, "share_of_Hf_and_Zr_with_eight_bonds_of_those_that_vacancies_allow": 0.84}, "r²SCAN": {"a_b_c_A": [5.251, 5.092, 5.099], "angles_deg": [87.3, 88.0, 87.7]}, "PBEsol": {"a_b_c_A": [5.192, 5.048, 5.056], "angles_deg": [87.8, 88.4, 88.3]}, "LDA": {"a_b_c_A": [5.12, 5.006, 5.015], "angles_deg": [87.9, 88.7, 88.6]}, "gap_eV": {"r²SCAN+rVV10": 4.35, "r²SCAN": 4.3, "PBEsol": 3.91, "LDA": 3.96, "HSE06": 5.48}, "lowest_sites_found": [{"what": "anion vacancy", "bonded_sites": ["Ga", "Zr", "Zr", "Zr"], "nearest_dopant_A": 2.4}]}, "best-oriented polar": {"search": "PET-MAD relaxed 6 starts, of which 0 kept this phase, and r²SCAN+rVV10 refined 1.", "not_found": "In r²SCAN+rVV10 it relaxed to a structure nearer to the tetragonal phase. It ended 0.17 Å rms from the pure tetragonal phase, with 0 atoms over 0.7 Å from its sites, and 8% of the way to the polar phase. That end lies at -31.4 meV per formula unit from the antipolar phase."}, "non-polar orthorhombic (Pbcn)": {"not_found": "It wasn't found without stress, so it wasn't tried as a film."}}, "r²SCAN+rVV10_structure_of_the_polar_start's_end": {"cell_A": [[10.415, 0.213, 0.175], [0.104, 10.112, 0.175], [0.104, 0.213, 10.128]], "fractional_positions": {"Ga": "0.9913 0.9892 0.0064; 0.2625 0.5056 0.2752", "Zr": "0.0046 0.9976 0.5081; 0.9958 0.2352 0.2447; 0.9982 0.2362 0.7593; 0.9963 0.4908 0.0055; 0.9980 0.4930 0.5021; 0.9983 0.7444 0.2566; 0.9876 0.7403 0.7573; 0.2584 0.0152 0.2744; 0.2551 0.0142 0.7572; 0.2591 0.2664 0.0341; 0.2513 0.2682 0.5134; 0.2507 0.4997 0.7697; 0.2530 0.7389 0.0338; 0.2469 0.7455 0.5124; 0.4809 0.9938 0.0094; 0.4967 0.9944 0.5144; 0.5087 0.2517 0.2699; 0.4995 0.2490 0.7688; 0.5024 0.5021 0.0137; 0.5039 0.4990 0.5134; 0.5018 0.7517 0.2634; 0.4908 0.7464 0.7600; 0.7522 0.9965 0.2662; 0.7482 0.9983 0.7689; 0.7487 0.2459 0.0119; 0.7541 0.2444 0.5147; 0.7558 0.4977 0.2608; 0.7502 0.4971 0.7607; 0.7502 0.7544 0.0142; 0.7530 0.7488 0.5144", "O": "0.1557 0.1283 0.1437; 0.1036 0.1398 0.3924; 0.1512 0.1366 0.6376; 0.0900 0.0794 0.8772; 0.0984 0.3700 0.1311; 0.1619 0.4036 0.3905; 0.0995 0.3783 0.6374; 0.1492 0.3678 0.8875; 0.1612 0.6249 0.1749; 0.0868 0.6552 0.4212; 0.1488 0.6346 0.6601; 0.0995 0.6462 0.9108; 0.0918 0.8618 0.0996; 0.1518 0.8881 0.3889; 0.0982 0.8856 0.6608; 0.4068 0.1356 0.1423; 0.3546 0.1269 0.3973; 0.4015 0.1206 0.6494; 0.3415 0.1287 0.8956; 0.3506 0.3919 0.1579; 0.4124 0.3648 0.4089; 0.3508 0.3725 0.6524; 0.4017 0.3726 0.9040; 0.4103 0.6447 0.1263; 0.3484 0.6206 0.3833; 0.3970 0.6257 0.6349; 0.3477 0.6211 0.8893; 0.3427 0.8843 0.1430; 0.4007 0.8729 0.3920; 0.3462 0.8751 0.6369; 0.3714 0.8727 0.8900; 0.6579 0.1369 0.1550; 0.6051 0.1237 0.4005; 0.6495 0.1282 0.6486; 0.5947 0.1252 0.9030; 0.6026 0.3819 0.1428; 0.6567 0.3732 0.3895; 0.6020 0.3760 0.6435; 0.6480 0.3755 0.8901; 0.6538 0.6280 0.1376; 0.6018 0.6226 0.3859; 0.6459 0.6248 0.6360; 0.5987 0.6256 0.8842; 0.5955 0.8858 0.1404; 0.6474 0.8724 0.3911; 0.5984 0.8746 0.6429; 0.6356 0.8753 0.8911; 0.9051 0.1051 0.1214; 0.8546 0.1241 0.3787; 0.9013 0.1201 0.6302; 0.8400 0.1376 0.8700; 0.8509 0.3644 0.1325; 0.9085 0.3723 0.3779; 0.8500 0.3697 0.6329; 0.9017 0.3774 0.8796; 0.9072 0.6128 0.1383; 0.8487 0.6236 0.3836; 0.8966 0.6180 0.6368; 0.8468 0.6263 0.8846; 0.8402 0.8536 0.1557; 0.9027 0.8744 0.3945; 0.8468 0.8667 0.6455; 0.8986 0.8787 0.8968"}}, "notes_on_the_results": {"doubts": ["Of the Hf and Zr that could have eight bonds in the tetragonal cell, fewer keep them in r²SCAN (53%) than in r²SCAN+rVV10 (84%). So that cell has distorted there, and part of the difference between the functionals is one of structure."]}, "run_times": ["one phase's search with PET-MAD, and its r²SCAN+rVV10 relaxations in our DFT code, 5 runs (95 atoms): 489 to 1,131 s each on 4 vCPUs (AMD EPYC).", "one phase's search with PET-MAD, and its r²SCAN+rVV10 relaxations in our DFT code, 5 runs (95 atoms): 830 to 1,682 s each on 8 vCPUs (AMD EPYC).", "tighter r²SCAN+rVV10 relaxations of the phases in our DFT code, 3 runs (95 atoms): 51 to 76 s each on 8 vCPUs (AMD EPYC, AMD EPYC 9755).", "one phase's r²SCAN+rVV10 relaxations in our DFT code as a clamped film, with starts and steps from PET-MAD, 5 runs (95 atoms): 166 to 513 s each on 8 vCPUs (AMD EPYC, AMD EPYC 9755, Intel Xeon, Intel Xeon 6975P-C).", "r²SCAN+rVV10 single points in our DFT code, with a search for lower electronic states and Bader charges (95 atoms): 954 s on 8 vCPUs (AMD EPYC 9755).", "the phases, bands and saddle relaxed again in r²SCAN, in our DFT code, with steps from PET-MAD (95 atoms): 221 s on 8 vCPUs (AMD EPYC 9755).", "tighter r²SCAN relaxations of the phases in our DFT code (95 atoms): 119 s on 8 vCPUs (AMD EPYC 9755).", "r²SCAN single points in our DFT code, with a search for lower electronic states (95 atoms): 185 s on 8 vCPUs (AMD EPYC 9755).", "the phases, bands and saddle relaxed again in PBEsol, in our DFT code, with steps from PET-MAD (95 atoms): 104 s on 8 vCPUs (AMD EPYC 9755).", "tighter PBEsol relaxations of the phases in our DFT code (95 atoms): 69 s on 8 vCPUs (AMD EPYC 9755).", "PBEsol single points in our DFT code, with a search for lower electronic states (95 atoms): 50 s on 8 vCPUs (AMD EPYC 9755).", "the phases, bands and saddle relaxed again in LDA, in our DFT code, with steps from PET-MAD (95 atoms): 90 s on 8 vCPUs (AMD EPYC 9755).", "tighter LDA relaxations of the phases in our DFT code (95 atoms): 77 s on 8 vCPUs (AMD EPYC 9755).", "LDA single points in our DFT code, with a search for lower electronic states (95 atoms): 57 s on 8 vCPUs (AMD EPYC 9755).", "HSE06 single points in our DFT code, with a search for lower electronic states (95 atoms): 17 s on one H100."]}